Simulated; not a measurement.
{"material": "amorphous Si₆₆Zr₁₉La₁₅ oxynitride with 35% N", "nominal_atomic_percent": {"La": 5.69, "N": 21.73, "O": 40.36, "Si": 25.02, "Zr": 7.2}, "how_its_cells_were_made": "The learned potential PET-MAD-S 1.6 cooled 6 melts of about 100 atoms (starting temperature 3500 to 4100 K) at 77 to 91 K/ps, with its pressure corrected to DFT's, to 45% of their starting temperature, and then to 300 K in a few ps. VASP, in r²SCAN+rVV10 without spin, then relaxed each glass's atoms and volume at 0 K. Springs kept the hot anions from pairing. So fast a quench leaves more disorder than a real glass has, and the composition may really crystallise or unmix.", "cell": "Number 6 of 6. One cell's values scatter about the glass's.", "atoms_in_the_cell": {"La": 5, "N": 21, "O": 40, "Si": 25, "Zr": 7}, "structure": {"method": "A learned potential's quench, last relaxed in r²SCAN+rVV10 by our DFT code.", "cubic_cell_side_angstrom": 10.75, "positions_angstrom": {"La": [[7.83, 3.53, 5.64], [0.6, 8.91, 7.92], [2.49, 0.95, 1.22], [1.05, 4.37, 5.92], [5.63, 0.02, 4.39]], "N": [[0.72, 1.27, 3.38], [6.13, 5.25, 6.75], [6.3, 6.01, 9.5], [8.91, 5.5, 4.47], [4.44, 6.46, 4.3], [9.47, 5.15, 6.98], [4.91, 2.26, 0.43], [3.93, 4.49, 10.48], [5.17, 7.99, 0.18], [10.28, 7.64, 5.79], [0.9, 9.96, 1.37], [10.08, 10.46, 6.67], [10.19, 3.54, 9.37], [3.12, 8.22, 2.34], [10.47, 9.37, 3.84], [7.78, 8.4, 0.44], [0.13, 6.83, 2.95], [5.67, 8.52, 8.2], [2.17, 2.54, 10.23], [10.32, 8.17, 10.22], [7.76, 1.86, 10.53]], "O": [[10.54, 2.64, 1.27], [7.06, 9.72, 6.26], [3.4, 0.89, 3.53], [3.8, 6.69, 8.72], [8.71, 1.67, 7.84], [6.05, 9.38, 2.51], [2.89, 9.32, 7.64], [8.02, 0.39, 4.35], [1.95, 7.61, 4.73], [1.93, 10.48, 5.42], [0.21, 4.13, 3.4], [2.34, 2.29, 5.53], [9.05, 5.16, 1.67], [4.59, 4.56, 2.23], [0.67, 1.52, 8.13], [4.33, 0.26, 6.5], [6.04, 10.55, 0.2], [5.01, 3.53, 8.47], [3.89, 1.49, 8.66], [3.67, 4.41, 5.97], [9.05, 5.76, 9.74], [0.71, 6.51, 8.49], [5.77, 2.22, 5.65], [10.22, 2.53, 5.97], [8.91, 2.56, 3.24], [8.98, 10.49, 9.63], [5.99, 4.61, 4.32], [3.51, 9.94, 10.67], [8.38, 8.4, 8.41], [1.82, 4.01, 8.14], [2.47, 7.56, 10.71], [9.27, 0.26, 2.04], [0.71, 5.85, 0.21], [7.62, 3.96, 8.53], [6.75, 4.22, 0.72], [6.51, 0.5, 8.56], [7.78, 7.42, 6.21], [6.44, 6.46, 2.31], [4.02, 8.97, 5.02], [6.77, 1.38, 2.25]], "Si": [[4.99, 5.29, 5.54], [5.21, 7.28, 9.28], [5.4, 5.6, 3.16], [3.41, 7.79, 3.96], [0.36, 7.86, 4.31], [9.08, 6.4, 5.89], [6.17, 4.77, 8.34], [6.32, 9.08, 0.97], [8.8, 8.9, 9.95], [2.09, 1.08, 4.48], [10.53, 6.55, 9.83], [7.11, 8.48, 7.33], [10.73, 10.49, 2.64], [5.11, 3.97, 0.81], [10.15, 1.34, 7.08], [10.56, 2.64, 2.89], [3.23, 9.86, 6.17], [7.97, 0.94, 9.1], [3.86, 2.82, 9.77], [6.37, 1.37, 0.62], [8.23, 1.09, 2.93], [1.01, 2.84, 9.06], [9.15, 4.58, 8.48], [3.62, 8.45, 0.73], [9.86, 5.48, 3.1]], "Zr": [[7.36, 6.28, 0.57], [4.76, 10.34, 8.87], [4.2, 2.46, 6.71], [9.0, 3.44, 0.33], [2.46, 5.6, 9.65], [8.99, 9.47, 5.41], [0.93, 7.93, 1.33]]}}, "density": {"method": "The volume that VASP's r²SCAN+rVV10 gave after the learned potential's quench.", "known_error": "It was 4% from the measured density (root mean square) in 45 oxide glasses and dense films.", "g_per_cm3": 3.97}, "thermal_conductivity": {"method": "Calculated by the harmonic theory of Allen and Feldman, in r²SCAN+rVV10 without spin, by our plane-wave PAW DFT code. That relaxed the cell's atoms again at its volume, to 0.003 eV/Å, and found its force constants by perturbation theory, at 500 eV and Γ. They were interpolated to 4×4×4 wavevectors, with the long-ranged forces of the Born charges. A mode's diffusivity sums its couplings to the others by the heat flux, and we gave that sum's delta function a Gaussian's standard deviation of 1.5 meV, which is four spacings of the lower half of the modes. The modes have Bose–Einstein statistics, and the structure is frozen at every temperature. Anharmonicity, the long free paths of sound waves, any electrons' heat and a film's interfaces are left out.", "known_error": "It usually reads low, and it failed its check on films. For about 55 bulk oxide glasses at room temperature, it gave a median 0.8 of the measured value, and 0.65 to 1.1 for eight in ten. About a quarter of those were measured as diffusivities, which we multiplied by our own heat capacities. For 19 oxide and nitride films the median was 0.8 too, but that range was 0.5 to 1.6, and it predicted the changes between one laboratory's films no better than assuming none. In–Zn and In–Ga–Zn oxides read 0.45 to 0.75, and no oxide of Hf or Zr could be checked. Other temperatures are nearly unchecked, and the cold values can be much lower still, as Si₃N₄'s was at 100 K.", "at_300_k_w_per_m_k": 0.83, "along_x_y_and_z_at_300_k_w_per_m_k": [0.821, 0.837, 0.832], "by_temperature_w_per_m_k": {"100 K": 0.387, "150 K": 0.553, "200 K": 0.673, "250 K": 0.762, "300 K": 0.83, "400 K": 0.922, "500 K": 0.979, "600 K": 1.02}}, "dielectric_response": {"method": "Perturbation theory in r²SCAN+rVV10 by our DFT code, on a shifted 2×2×2 mesh, with the ions' part from the harmonic modes at Γ. One soft mode can dominate that part in a cell.", "known_error": "These weren't themselves checked against measurements. In 356 oxide cells both constants were a median 2% above those of a method in VASP, whose static constant erred by about 25% against measured oxides. That one was 1.6 to 1.8 times too high for five of nine films with much La or Zr, and only 0.4 to 0.6 of the four highest measured constants, those of Nb₂O₅, SrTa₂O₆, LaLuO₃ and a bismuth borate.", "electronic_dielectric_constant": 3.76, "static_dielectric_constant": 11.7, "mean_born_charges_e": {"La": 4.16, "N": -2.5, "O": -2.09, "Si": 3.31, "Zr": 4.67}}, "run_times": ["r²SCAN+rVV10 relaxation, perturbation theory with a field and Allen–Feldman sums in our DFT code (98 atoms): 488 s on 16 vCPUs (AMD EPYC)."]}